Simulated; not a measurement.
{"formula": "Na2Ca3US6", "space_group": "C2/m", "property": "orbital make-up of the electronic states", "method": {"name": "r²SCAN, with Löwdin's projections of the states", "program": "our DFT code", "known_error": "In our tests on 61 crystals, our DFT code and VASP agreed within 0.05 eV on a centre and 1 point on a share nine times in ten, but another choice of orbitals often changes a share by 10 to 60% of itself, and typically moves a centre by 0.1 eV, or by 0.3 for an early metal's d and 0.7 for a metal's p."}, "notes": ["Our DFT code projects the states on free atoms' orbitals, made orthogonal by Löwdin's method, and our own script averages over energy, so counts and shares are approximate.", "A shell's centre is the mean energy of the middle 80% of its filled states, over all its element's atoms, and its marks are the means around their 10% and 90% points. Its count includes its share of the bonds, so a formally empty shell has one too.", "Energies are from the valence-band top, and states are counted down to −12 eV, or −17 for U 6d and S 3p. A shell may have gaps between its marks, so its centre is a mean and needn't be a level. Weight in a distant band can pull a mark far out, and the centre too.", "In reality the 5f states of U are much changed by spin–orbit coupling and by correlation, which are left out, so their figures are only a rough guide.", "The shares of the highest filled and the lowest empty state are means over any states that are degenerate with them. Those within 0.3 eV can differ, since a flatter band nearby can outweigh that state.", "The rest of the states lies in shells that aren't named, such as most elements' outer s, or in no orbital, as between the atoms. Most metals' empty p shells aren't projected on, so their neighbours' counts and shares take in part of that weight.", "The empty d shell of Ca is projected on for the shares, and not for the counts.", "The d shells of Ca and U are wide enough to take in part of the neighbours' states, so their weight in the filled states can be too high.", "The remaining notes are on the crystal's structure and ground state.", "A partly filled 5f shell has several states in r²SCAN, and a calculation can end in one that is up to 0.1 eV per atom above the lowest, with another gap and another ranking of the magnetic orders.", "The ground state's moments on uranium are the spins alone, without the orbital moments that spin–orbit coupling brings. The real moments on uranium, and their order, may be quite different, or they may vanish.", "r²SCAN puts the filled 5f levels of uranium too high and the empty ones too low, so the real gap may be much wider than r²SCAN's.", "r²SCAN can choose the wrong magnetic order, or give one to a crystal that really has none."], "structure": {"cell": {"a": 6.998, "b": 12.066, "c": 6.922, "beta": 109.45}, "sites": [["Na", "4g", 0, 0.1665, 0], ["Ca", "2c", 0, 0, 0.5], ["Ca", "4h", 0, 0.3292, 0.5], ["U", "2b", 0, 0.5, 0], ["S", "4i", 0.2681, 0, 0.2454], ["S", "8j", 0.2431, 0.3415, 0.2515]], "relaxed_in": "r²SCAN", "starting_structure": "a calculated one from the Alexandria database"}, "values": {"filled_shells": {"U 6d": {"electrons_per_atom": 2.4, "centre_eV": null, "lower_mark_eV": null, "upper_mark_eV": -2.5}, "U 5f": {"electrons_per_atom": 2.9, "centre_eV": -0.78, "lower_mark_eV": -2.4, "upper_mark_eV": 0.0}, "S 3p": {"electrons_per_atom": 5.1, "centre_eV": -2.54, "lower_mark_eV": -3.7, "upper_mark_eV": -1.7}}, "shares_within_0.3_eV_of_the_valence_band_top_percent": {"U 5f": 88, "S 3p": 10, "Ca 3d": 2, "the rest": 1}, "shares_within_0.3_eV_of_the_conduction_band_bottom_percent": {"U 5f": 81, "S 3p": 11, "Ca 3d": 4, "the rest": 3}, "shares_of_the_highest_filled_state_percent": {"U 5f": 85, "S 3p": 14, "Ca 3d": 1, "the rest": 1}, "shares_of_the_lowest_empty_state_percent": {"U 5f": 82, "S 3p": 8, "Ca 3d": 6, "the rest": 4}}, "ground_state": {"method": "r²SCAN", "program": "our DFT code", "energy_above_hull_meV_per_atom": 17, "magnetic_order": "antiferromagnetic"}, "notes_on_the_results": {"notes": ["Part of U 6d lies far down, among the s bands, which pull its lower mark down to −12.4 eV, and can pull its centre too, which comes out at −4.73 eV, so neither is given as a value."]}, "run_times": {"this_property": ["Our DFT code, r²SCAN single point with density of states, 2 runs (24 atoms, 75 k-points, 360-point k-mesh for the density of states, spin-polarised): 3.3 min each on 16 vCPUs (Intel Xeon).", "Of these, the runs added for the analysis of the shells (methods run: r²SCAN) used 52 vCPU-minutes.", "Of these, the runs added for the analysis of the band edges (methods run: r²SCAN) used 53 vCPU-minutes.", "A calculation may also rest on runs that weren't added for it."]}}